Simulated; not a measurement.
{"formula": "AgPSe2", "space_group": "P2_12_12_1", "property": "piezoelectric response", "method": {"name": "r²SCAN+rVV10, from the Berry phases and stresses of strained cells, the Born charges and the vibrations at Γ, at 0 K, with the response to a field in r²SCAN", "program": "dft", "known_error": "In our tests of r²SCAN on three crystals like wurtzite, d₃₃ was 2 to 20% from the measured one, and a soft crystal's coefficients, or those whose electrons' and atoms' parts largely cancel, can be much further off."}, "notes": ["The coefficients are the independent ones of one domain, in Voigt's notation, with x along a and y in the plane of a and b. e is for a held strain, and d for a free crystal. Both change sign in the inverted crystal.", "The remaining notes are on the crystal's structure and ground state.", "r²SCAN+rVV10 puts Cu's and Ag's filled d levels too high, so such a compound's gap is typically 0.6 to 1.1 eV too narrow, and can close."], "caution": "Some of these results are doubtful; see the notes after them.", "structure": {"cell": {"a": 4.744, "b": 6.946, "c": 12.394}, "sites": [["Ag", "4a", 0.0852, 0.0732, 0.3229], ["P", "4a", -0.0296, 0.8025, 0.6015], ["Se", "4a", 0.1618, 0.047, 1.0067], ["Se", "4a", 0.1666, 0.632, 0.7378]], "relaxed_in": "r²SCAN+rVV10", "starting_structure": "a calculated one from the Alexandria database"}, "values": {"largest_longitudinal_e_C_per_m2": 0.04, "largest_longitudinal_d_pC_per_N": 2.4, "largest_shear_d_pC_per_N": 6.1, "size_of_hydrostatic_d_pC_per_N": 0.0, "largest_longitudinal_g_mV_m_per_N": 27.8, "largest_thickness_coupling_k2_percent": 0.1, "largest_shear_thickness_coupling_k2_percent": 0.3, "largest_clamped_film_e31f_C_per_m2": 0.04, "largest_harvesting_figure_GPa": 0.03, "e_C_per_m2": {"e14": -0.02, "e25": -0.04, "e36": -0.04}, "d_pC_per_N": {"d14": -1.8, "d25": -4.4, "d36": -6.1}, "elastic_constants_GPa": {"C11": 17.0, "C12": 4.0, "C13": 1.3, "C22": 6.9, "C23": 8.0, "C33": 25.3, "C44": 11.7, "C55": 9.6, "C66": 7.1}}, "ground_state": {"method": "r²SCAN+rVV10", "program": "dft", "energy_above_hull_meV_per_atom": 117, "magnetic_order": "none"}, "notes_on_the_results": {"notes": ["The longitudinal e is largest in size along (x, y, z) = (0.58, 0.58, 0.58), at −0.04 C/m². Of that, +0.36 comes from the electrons with the atoms held, and −0.40 from the atoms' shifts.", "A plate's most nearly longitudinal thickness vibration has a coupling k² of up to 0.1%, with the plate's normal along (x, y, z) = (0.62, 0.66, 0.41). Along it, the static permittivity with the cell held is 9.2, and the stiffness against stretching is 18 GPa. A shear thickness vibration's k² is up to 0.3%, with the normal along (x, y, z) = (0.00, 0.76, 0.65). Its motion is along (x, y, z) = (1.00, 0.00, 0.00), with an e of 0.04 C/m² in size and a stiffness at zero field of 8.2 GPa. The static permittivity along that normal is 9.6.", "In a film that its substrate holds in the plane, the transverse coefficient e₃₁,f, which is the charge on its faces for a stretch in the plane, is up to 0.04 C/m² in size, with the film's normal along c. The harvesting figure e₃₁,f²/ε is under 0.1 GPa.", "In size, the largest longitudinal d is 2.4 pC/N, along (x, y, z) = (0.58, 0.58, 0.58). The largest voltage coefficient g of a plate with electrodes on its faces, which is d over the free crystal's permittivity, both along its normal, is 27.8 mV m/N, along (x, y, z) = (0.60, 0.60, 0.54). The largest shear coefficient of any cut is 6.1 pC/N in size, with the field along c, and the shear in the plane normal to the field. The crystal isn't polar, so an equal pressure on all sides gives no polarisation.", "No total e here reaches 0.1 C/m², and two programs' values can differ by 0.02 C/m², so e and the figures that follow from it are rough.", "The lowest vibration at Γ, at 19 cm⁻¹, is too near zero to tell whether the crystal would distort.", "The remaining notes are on the crystal's structure and ground state.", "The crystal's relaxation moved far from the starting structure."]}, "run_times": {"this_property": ["r²SCAN+rVV10 finite-difference Γ-point phonons with their ground state (16 atoms, 40 k-points): 3.4 min on 16 vCPUs (Intel Xeon).", "r²SCAN DFPT permittivity and Born charges with their ground state (16 atoms, 40 k-points, further k-points of its own for the field's response): 83 s on 16 vCPUs (Intel Xeon).", "r²SCAN+rVV10 single point with Berry-phase polarisation, 7 runs (16 atoms, 105 k-points): 12 to 40 s each on 16 vCPUs, summing to 2.8 min.", "Together these used 2.0 vCPU-hours."]}}